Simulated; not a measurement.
{"formula": "La2SnO2S3", "space_group": "Pnma", "property": "elastic stiffness", "method": {"name": "r²SCAN, from the stresses under strains of about 1% with the atoms relaxed, at 0 K", "program": "dft", "known_error": "In our tests of r²SCAN on semiconductors and insulators without moments, the bulk modulus was typically 6% from the measured one (167 crystals), and the shear modulus 4%, mostly too high (57)."}, "notes": ["The constants are the independent ones, in Voigt's notation, with x along a and y in the plane of a and b.", "The first three moduli are a polycrystal's, as Hill's means of Reuss's and Voigt's bounds, and they give the sound speeds and the Debye temperature. The hydrostatic bulk modulus is a single crystal's, in the limit of zero pressure. The minimum conductivity is Cahill's estimate of what vibrations alone would carry in the same solid fully disordered, at high temperature, and isn't the crystal's.", "An elastically stable crystal can still have unstable vibrations.", "The values leave out spin–orbit coupling.", "The remaining notes are on the crystal's structure and ground state.", "The gap in r²SCAN is typically 20 to 30% too narrow, by our tests."], "values": {"bulk_modulus_GPa": 68.6, "shear_modulus_GPa": 37.4, "young_modulus_GPa": 94.9, "poisson_ratio": 0.27, "elastically_stable": true, "elastic_constants_GPa": {"C11": 143, "C12": 47.1, "C13": 30.8, "C22": 108, "C23": 44.0, "C33": 125, "C44": 32.9, "C55": 34.6, "C66": 37.7}, "density_g_per_cm3": 5.24, "hydrostatic_bulk_modulus_GPa": 68.4, "bulk_modulus_bounds_GPa": [68.4, 68.8], "shear_modulus_bounds_GPa": [36.8, 37.9], "universal_anisotropy_index": 0.15, "bulk_over_shear_modulus": 1.83, "young_moduli_along_x_y_z_GPa": [121, 82.6, 106], "linear_compressibilities_along_x_y_z_per_TPa": [4.13, 5.38, 5.1], "longitudinal_sound_speed_km_per_s": 4.75, "transverse_sound_speed_km_per_s": 2.67, "mean_sound_speed_km_per_s": 2.97, "debye_temperature_K": 322, "minimum_lattice_thermal_conductivity_W_per_m_K": 0.74}, "measured": ["Measured on (LaO)4Sn2S6 (orthorhombic): density 5.37 g/cm³ (single crystal, calculated from lattice parameters)."], "structure": {"cell": {"a": 5.895, "b": 19.171, "c": 5.882}, "sites": [["La", "8d", 0.2479, 0.063, 0.0019], ["Sn", "4c", 0.3462, 0.25, 0.4294], ["O", "8d", 0.0007, 0.0004, 0.7487], ["S", "4c", 0.2573, 0.25, 0.0186], ["S", "8d", 0.2437, 0.1339, 0.5128]], "relaxed_in": "r²SCAN", "starting_structure": "a calculated one from the Materials Project"}, "ground_state": {"method": "r²SCAN", "program": "dft", "energy_above_hull_meV_per_atom": 0, "magnetic_order": "none"}, "run_times": {"this_property": ["r²SCAN relaxation in a fixed cell for the elastic constants, 7 runs (32 atoms, 32 k-points): from 25 s (3 steps) to 57 s (5 steps) on 16 vCPUs (AMD EPYC), summing to 4.9 min."]}}